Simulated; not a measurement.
{"formula": "MnAl5", "space_group": "Pmma", "property": "relaxed structure and formation energy", "method": {"name": "r²SCAN", "program": "dft", "known_error": "On magnetic metals in our tests, it missed measured formation enthalpies by 0.08 eV per atom and volumes by 2% on average. Its competing phases and elements may have used any of our builds. Put on one zero, their energies agreed within 0.13 meV per atom in nine of ten, but about one magnetic run in fifty ended in another state."}, "notes": ["A learned potential took the relaxation's first steps, and DFT finished it. No distortion of lower symmetry was looked for, except any that an order of spins or orbitals brings, so the crystal may be unstable against one.", "The hull is built from a list of measured and predicted phases of these elements, in the same method. Most of those were relaxed by a learned potential and then loosely by DFT, which in a few left the potential's cell as it was.", "In our tests the cohesive energies of 22 transition metals missed by 0.4 eV per atom on average, and a compound carries its elements' errors in proportion.", "The states at the Fermi level are averaged over about 0.1 eV.", "A label such as Al1 counts that element's sites, in the structure's order.", "The formation energy is relative to antiferromagnetic δ-Mn (lower in r²SCAN than its usual form) and fcc Al.", "Our list of phases has no other structure of this formula, so none was compared.", "r²SCAN can give a metal moments that are too large, or that the real one lacks, and can choose the wrong order."], "caution": "Some of these results are doubtful; see the notes after them.", "structure": {"cell": {"a": 8.575, "b": 2.938, "c": 7.29}, "sites": [["Mn", "2e", 0.25, 0, 0.1801], ["Al", "2a", 0, 0, 0], ["Al", "2e", 0.25, 0, 0.5402], ["Al", "2f", 0.25, 0.5, 0.8737], ["Al", "4j", 0.0311, 0.5, 0.3221]], "relaxed_in": "r²SCAN", "before_relaxation": {"source": "a calculated one from the Alexandria database", "space_group": "Pmma", "cell": {"a": 8.376, "b": 3.201, "c": 6.968}, "sites": [["Mn", "2e", 0.25, 0, 0.1839], ["Al", "2a", 0, 0, 0], ["Al", "2e", 0.25, 0, 0.5493], ["Al", "2f", 0.25, 0.5, 0.8973], ["Al", "4j", 0.0475, 0.5, 0.3168]]}}, "values": {"formation_energy_eV_per_atom": -0.068, "energy_above_hull_meV_per_atom": 86, "cohesive_energy_eV_per_atom": 3.6, "band_gap_eV": 0.0, "states_at_fermi_level_per_eV_per_atom": 0.37, "unenhanced_sommerfeld_coefficient_mJ_per_K2_per_mol_of_atoms": 0.86, "density_g_per_cm3": 3.43, "volume_Å3_per_atom": 15.31, "magnetic_order": "antiferromagnetic", "kind_of_order_is_decided_in_this_method": true, "net_moment_μB_per_formula_unit": 0.0, "dimensions_of_bonding": 3, "is_polar": false, "nearest_neighbours_Å": {"Mn–Al": 2.51}, "neighbours": {"Mn": "9 Al at 2.51 to 2.67 Å and 2 Mn at 2.94 Å", "Al1": "2 Mn at 2.51 Å and 10 Al (4 at 2.76, 4 at 2.78 and 2 at 2.94 Å) [cuboctahedron]", "Al2": "1 Mn at 2.63 Å and 12 Al at 2.84 to 3.00 Å", "Al3": "2 Mn at 2.67 Å and 10 Al at 2.76 to 2.94 Å [anticuboctahedron]", "Al4": "2 Mn at 2.60 Å and 10 Al at 2.65 to 3.00 Å [anticuboctahedron]"}, "lowest_mixture_of_other_formulas": [{"formula": "Mn3Al10", "space_group": "P6_3/mmc", "share_of_atoms": 0.722, "formation_energy_eV_per_atom": -0.214, "structure_is_from": "the Materials Project"}, {"formula": "Al", "share_of_atoms": 0.278}], "energy_above_that_mixture_meV_per_atom": 86}, "notes_on_the_results": {"notes": ["In its magnetic order, a distortion shifts atoms by up to 0.01 Å, which is averaged out in the structure that is given."]}, "run_times": {"relaxation_and_ground_state": ["The learned potential PET-OMat, first guess at the structure, which DFT may not use (12 atoms): 16 s on 4 vCPUs (AMD EPYC).", "r²SCAN single point, 2 runs (12 atoms): 9 s (60 k-points, spin-polarised) and 18 s (240 k-points, light settings) on 4 vCPUs (Intel Xeon).", "r²SCAN single point, 37 runs (spin-polarised): from 4 s (12 atoms, 240 k-points, light settings) to 66 s (24 atoms, 288 k-points) on 16 vCPUs, summing to 8.3 min.", "r²SCAN relaxation, 7 runs (spin-polarised): from 16 s (12 atoms, 216 k-points, 2 steps) to 89 s (48 atoms, 75 k-points, 7 steps) on 16 vCPUs (Intel Xeon), summing to 4.0 min.", "r²SCAN single point with band energies (24 atoms, 288 k-points, bands at 174 k-points, spin-polarised): 64 s on 16 vCPUs (Intel Xeon).", "Together these used 3.6 vCPU-hours."]}}